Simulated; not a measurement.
{"formula": "AsSe2", "space_group": "C2", "property": "pair of antisites", "of": {"defect": "As and Se on each other's sites", "charge": 0}, "method": {"name": "r²SCAN+rVV10 supercell, relaxed in a fixed cell", "program": "dft", "known_error": "It wasn't checked against measurement; in our tests larger cells changed it by up to 0.52 eV, and may change it by more where the two atoms aren't neighbours or leave their sites."}, "notes": ["Two nearby atoms of unlike elements, from among As and Se, were exchanged in a supercell of 60 atoms that repeats every 11.9 Å, and all atoms were relaxed in the fixed cell.", "Only the neutral defect was calculated, though in a crystal with a gap a charged one may cost less.", "An element's sites are numbered in the order in which the structure lists them.", "The remaining notes are on the crystal's structure and ground state.", "The gap in r²SCAN+rVV10 is typically 20 to 30% too narrow, by our tests."], "structure": {"cell": {"a": 15.449, "b": 4.167, "c": 11.925, "beta": 124.1}, "sites": [["As", "4c", 0.1322, 0, 0.4403], ["As", "4c", 0.1841, 0.9133, 0.059], ["Se", "4c", 0.0333, 0.2789, 0.932], ["Se", "4c", 0.0916, 0.3678, 0.5662], ["Se", "4c", 0.168, 0.7924, 0.8515], ["Se", "4c", 0.2039, 0.3793, 0.3512]], "relaxed_in": "r²SCAN+rVV10", "starting_structure": "a calculated one from the Alexandria database"}, "values": {"energy_to_exchange_two_nearby_atoms_eV": 1.1}, "ground_state": {"method": "r²SCAN+rVV10", "program": "dft", "energy_above_hull_meV_per_atom": 15, "magnetic_order": "none"}, "notes_on_the_results": {"notes": ["The cheapest pair is As1–Se2 (2.46 Å), whose exchange takes 1.10 eV.", "The mean distance to the atoms that were nearest to each site goes from 2.45 to 2.47 Å with Se on As1's site (1 As and 2 Se) and from 2.40 to 2.44 Å with As on Se2's site (2 Se, which end at 2.37 to 2.52 Å). The only distance that shortens by 0.4 Å or more, to under 3.6 Å, is As–As, from 3.26 to 2.66 Å.", "The crystal's gap in r²SCAN+rVV10 is 1.28 eV, and the swap leaves no level deep in it, and no free electrons or holes.", "A learned potential (PET-OMat) gave DFT its first guesses, and found no other low minimum by pushing the atoms around this pair, leaving aside any in which it goes back. Also relaxed: As2–Se1 (2.47 Å), 0.03 eV higher; As1–Se4 (2.48 Å), 0.27 eV higher; As2–Se3 (2.47 Å), 0.32 eV higher; As1–Se4 (2.40 Å), 0.32 eV higher; As2–Se3 (2.40 Å), 0.35 eV higher; As1–Se1 (3.86 Å), 0.41 eV higher; As2–Se2 (3.83 Å), 0.48 eV higher; As2–Se4 (3.85 Å), 0.62 eV higher; As1–Se3 (4.03 Å), 0.74 eV higher; As2–Se4 (4.00 Å), 0.93 eV higher. The relaxation kept any symmetry that the pair has, which may be all that stops its atoms from going back."]}, "run_times": {"this_property": ["The learned potential PET-OMat, relaxations of a supercell with an antisite pair (60 atoms, 11 defect positions): 2.4 min on 16 vCPUs (AMD EPYC).", "r²SCAN+rVV10 relaxation in a fixed cell, 12 runs (60 atoms, 4 k-points): from 45 s (7 steps) to 1.9 min (15 steps) on 16 vCPUs (AMD EPYC), summing to 12 min.", "r²SCAN+rVV10 single point, 24 runs (60 atoms): from 32 s to 53 s (both of those: 4 k-points, spin-polarised) on 16 vCPUs (AMD EPYC), summing to 16 min.", "r²SCAN+rVV10 single point, 2 runs (12 atoms): 8 s (20 k-points) and 29 s (60 k-points) on 4 vCPUs (Intel Xeon).", "Together these used 8.1 vCPU-hours.", "Its runs, timed or not, include those on the perfect crystal."]}}